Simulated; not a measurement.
{"formula": "Sr4CaTa3O12", "space_group": "Im-3m", "property": "Bader charges", "method": {"name": "r²SCAN, with Bader's analysis of the density", "program": "our DFT code", "known_error": "In our tests on over 100 crystals, our DFT code's and VASP's mean charges of an element differed by 0.01 e in the median, and by about 0.3 e at most, in perchlorates, where our DFT code's match a calculation with all the electrons."}, "notes": ["A Bader charge is not an oxidation state: in a salt it's usually smaller, and in an alloy it also counts how the atoms share the space.", "Our own script averages the atoms' charges, and gives any maximum of the density on a bond between two like atoms of a non-metal or metalloid to those atoms.", "Electrons between the atoms, as in an electride, count as an atom's unless the density has a maximum there.", "The values leave out spin–orbit coupling."], "caution": "The crystal's structure or ground state is in some doubt; see the notes after the results.", "values": {"mean_charges_e": {"Sr": 1.65, "Ca": 1.52, "Ta": 2.86, "O": -1.39}, "mean_basin_volumes_Å3": {"Sr": 17.2, "Ca": 9.8, "Ta": 9.2, "O": 14.0}}, "structure": {"cell": {"a": 8.185}, "sites": [["Sr", "8c", 0.25, 0.25, 0.25], ["Ca", "2a", 0, 0, 0], ["Ta", "6b", 0, 0.5, 0.5], ["O", "12d", 0.25, 0, 0.5], ["O", "12e", 0.266, 0, 0]], "relaxed_in": "r²SCAN", "starting_structure": "a calculated one from the Alexandria database"}, "ground_state": {"method": "r²SCAN", "program": "our DFT code", "energy_above_hull_meV_per_atom": 95, "magnetic_order": "none"}, "notes_on_the_results": {"notes": ["The remaining notes are on the crystal's structure and ground state.", "The ground state's Fermi level lies about 0.4 eV above a gap of about 3.7 eV, with 1 electron between them for every 20 atoms. A functional without exact exchange, or a high symmetry, can spread out a carrier that the real crystal traps."]}, "run_times": {"this_property": ["Our DFT code, r²SCAN single point with Bader charges (20 atoms, 7×7×7 k-mesh): 15 s on 4 vCPUs (AMD EPYC)."]}}